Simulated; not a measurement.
{"formula": "La3Y2Ag3", "space_group": "Immm", "property": "optical response and colour of a metal", "method": {"name": "r²SCAN", "program": "dft", "known_error": "In our tests on 21 metals, its reflectance near 633 nm missed the measured one by 4 percentage points in the median, but by 19 to 28 in copper, TiN and AuAl₂, and in an earlier test by 38 in VN."}, "notes": ["The spectrum is that of independent particles, without local fields or spin–orbit coupling. The free electrons' damping isn't calculated, but taken as 0.1 eV. The transitions between bands are smeared by 0.1 eV, and their lifetimes, which would smooth peaks and dips, are left out.", "A reflectance is a flat surface's at normal incidence, and the colour is that of its mirror reflection in daylight. They and ε are means over polarisations. The film is free-standing and has that mean ε, and the sunlight is AM1.5G. The sphere is far smaller than the wavelength, and a value for a range is a mean over photon energy.", "r²SCAN puts the filled d bands of Ag too high, so any transitions from them begin too low, in a true metal by some tenths of an eV. r²SCAN misplaces the f levels of La, so the transitions from or to them are unreliable.", "The lowest plasmon is taken as the first energy at which ε₁ rises through zero with an ε₂ under 2, or under 5 if that zero is sharp. The strongest peak of energy loss can lie far higher. Over 8 eV ε₁ often grazes zero, so the plasmon can be many eV wide, and another zero could have counted. Its energy hasn't been tested against measurement."], "values": {"unscreened_plasma_energy_of_free_electrons_eV": 3.24, "least_unscreened_plasma_energy_over_polarisations_eV": 2.36, "polarisation_of_plasmon_and_onset": "along b", "lowest_plasmon_eV": 10.82, "interband_onset_eV": null, "reflectance_percent": {"450 nm": 52, "550 nm": 55, "633 nm": 55, "650 nm": 56}, "permittivity_at_633_nm": {"ε1": -4.3, "ε2": 15}, "interband_ε2": {"0.5 eV": 65, "0.75 eV": 49, "1 eV": 35, "1.25 eV": 22, "1.5 eV": 19, "2 eV": 15, "3 eV": 8.0, "5 eV": 5.1}, "plasmonic_quality_−ε1/ε2_at_633_nm": 0.29, "colour_CIELAB": {"L*": 79, "a*": -3, "b*": 3, "C*": 4}, "sunlight_absorbed_by_an_opaque_piece_percent": 40, "daylight_through_a_10_nm_film_percent": 30, "width_of_hyperbolic_range_eV": 0.0, "absorption_of_a_small_sphere_in_water_um2_per_um3": {"400 to 700 nm": 24, "700 to 1350 nm": 6.4}, "mean_interband_ε2_from_800_to_2500_nm": 35}, "structure": {"cell": {"a": 3.768, "b": 5.489, "c": 22.429}, "sites": [["La", "2a", 0, 0, 0], ["La", "4j", 0.5, 0, 0.3801], ["Y", "4i", 0, 0, 0.2305], ["Ag", "2c", 0.5, 0.5, 0], ["Ag", "4j", 0.5, 0, 0.1235]], "relaxed_in": "r²SCAN", "starting_structure": "a calculated one from the Alexandria database"}, "ground_state": {"method": "r²SCAN", "program": "dft", "energy_above_hull_meV_per_atom": 46, "magnetic_order": "none"}, "notes_on_the_results": {"notes": ["The free electrons' plasma energy is 3.24 eV (3.4 along a, 3.8 along b and 2.4 along c). The plasmon is given for light polarised along b, where the crystal conducts best. That polarisation's ε₁ first rises through zero at 6.20 eV, but with an ε₂ of 4.3 that is too damped to count as a plasmon. With such a loss a zero counts only if its width is under a fifth of its energy, and this one's width is more than that energy. The lowest zero that is sharp, or has little loss, is the plasmon at 10.82 eV.", "Up to 8 eV, the mean ε₂ of the transitions between bands has a local peak of 5.4 at 6.6 eV. For light polarised along b, the ε₂ of the transitions between bands is already over 1 at 0.3 eV, the lowest energy that is looked at, so no onset is given. A clear window, in which it stays under 1 just above the plasmon, is looked for only where the plasmon lies under 5 eV.", "At 633 nm, depending on the polarisation, it reflects 57% along a, 55% along b and 54% along c, a contrast of 3 points.", "The absorption of a small sphere of it in water has no strong, clear peak between 0.5 and 5 eV, but rises to 76 μm² per μm³ by 5 eV. The sphere's plasmon needs ε₁ near −3.5 and a small ε₂.", "From 4.47 eV to 5.13 eV, ε₁ is negative for one polarisation and positive for another, and that is the widest of several such stretches. But to count as hyperbolic it has to be larger in size than ε₂ in both, and no such range is 0.05 eV wide. Within that stretch it comes nearest at 4.96 eV, where ε is 0.46 + 5.6i along a, −1.1 + 5.0i along b and −0.55 + 4.5i along c."]}, "run_times": {"this_property": ["r²SCAN single point with independent-particle optics (8 atoms, 336 k-points, 84-point k-mesh for the optics, 169 bands, k·p interpolation between the k-points): 1.9 min on 4 vCPUs (AMD EPYC)."]}}